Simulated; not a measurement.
{"formula": "C11H12F2N4O3", "space_group": "P2_1", "property": "effective masses", "method": {"name": "r²SCAN+rVV10 without spin–orbit coupling or phonons, as the bare bands' conductivity masses, averaged over each edge's carriers at 300 K", "program": "The DFT code and BoltzTraP2 26.3.1"}, "notes": ["A carrier's mass is the harmonic mean over directions.", "The distance to the next band is the least at one k-point, among the states within 0.1 eV of the edge.", "A density-of-states mass gives the effective density of states at 300 K, and can lie under the conductivity mass where a band isn't parabolic.", "Values are capped at 50 mₑ. A heavier mass is only rough, and the interpolation's noise can make it far too light.", "Coordinates of k are in the reciprocal axes of the conventional cell.", "The remaining notes are on the crystal's structure and ground state.", "In a crystal of molecules, the gap in r²SCAN+rVV10 was typically 35 to 45% narrower than by G₀W₀ in our tests."], "values": {"electron_mass_mₑ": 9.0, "electron_masses_by_direction_mₑ": {"along b": 3.5, "along a": 26, "normal to the ab plane": "over 50"}, "electron_density_of_states_mass_mₑ": 8.5, "effective_density_of_conduction_states_at_300_K_per_cm3": 6.2e+20, "conduction_bottom_at": "zone-boundary point k = (0.5, 0, 0)", "distance_to_the_next_conduction_band_eV": 0.01, "hole_mass_mₑ": 7.8, "hole_masses_by_direction_mₑ": {"along b": 3.9, "along a": 7.6, "normal to the ab plane": "over 50"}, "hole_density_of_states_mass_mₑ": 6.9, "effective_density_of_valence_states_at_300_K_per_cm3": 4.5e+20, "valence_top_at": "zone-boundary point k = (0, 0, 0.5)", "distance_to_the_next_valence_band_eV": 0.02}, "structure": {"cell": {"a": 5.542, "b": 9.627, "c": 10.852, "beta": 98.56}, "sites": [["C", "2a", 0.0156, 0, 0.2112], ["C", "2a", 0.0569, 0.497, 0.1826], ["C", "2a", 0.0391, 0.9523, 0.4318], ["C", "2a", 0.1119, 0.4212, 0.6927], ["C", "2a", 0.1006, 0.9244, 0.0052], ["C", "2a", 0.1401, 0.0958, 0.4086], ["C", "2a", 0.2642, 0.8402, 0.8281], ["C", "2a", 0.2709, 0.839, 0.9582], ["C", "2a", 0.3292, 0.8224, 0.169], ["C", "2a", 0.3691, 0.1286, 0.4973], ["C", "2a", 0.4109, 0.7764, 0.0637], ["H", "2a", -0.0005, 0.4349, 0.3872], ["H", "2a", -0.0015, 0.1744, 0.4155], ["H", "2a", 0.1151, 0.5617, 0.8513], ["H", "2a", 0.1869, 0.5594, 0.2438], ["H", "2a", 0.1903, 0.8774, 0.4482], ["H", "2a", 0.2981, 0.4601, 0.6953], ["H", "2a", 0.3275, 0.1149, 0.5925], ["H", "2a", 0.3282, 0.3313, 0.4815], ["H", "2a", 0.4276, 0.7769, 0.6783], ["H", "2a", 0.3863, 0.7969, 0.2656], ["H", "2a", 0.4459, 0.2117, 0.1802], ["H", "2a", 0.5125, 0.0552, 0.4832], ["O", "2a", 0.1041, 0.4489, 0.4718], ["O", "2a", 0.1914, 0.0885, 0.2829], ["O", "2a", 0.463, 0.264, 0.4818], ["N", "2a", 0.067, 0.5043, 0.0621], ["N", "2a", 0.0968, 0.9212, 0.7597], ["N", "2a", 0.1364, 0.9138, 0.1322], ["N", "2a", 0.4126, 0.7618, 0.7699], ["F", "2a", 0.1277, 0.2796, 0.7166], ["F", "2a", 0.411, 0.1842, 0.9418]], "relaxed_in": "r²SCAN+rVV10", "starting_structure": "a measured one from the Crystallography Open Database"}, "ground_state": {"method": "r²SCAN+rVV10", "program": "dft", "energy_above_hull_meV_per_atom": 290, "magnetic_order": "none"}, "notes_on_the_results": {"notes": ["Electrons, whose edge lies at the zone-boundary point k = (0.5, 0, 0): 3.45 mₑ along b, 26.2 along a and 150 normal to the ab plane, with a harmonic mean of 8.96. Their density-of-states mass, with all bands and valleys, is 8.52 mₑ. At the edge's own wavevector, the next band lies 0.18 eV higher. Among the states within 0.1 eV of the edge, that vertical distance falls to about 0.01 eV.", "Holes, whose edge lies at the zone-boundary point k = (0, 0, 0.5): 3.94 mₑ along b, 7.62 along a and over 520 normal to the ab plane, with a harmonic mean of 7.76. Their density-of-states mass, with all bands and valleys, is 6.89 mₑ. At the edge's own wavevector, the next band lies 0.23 eV lower. Among the states within 0.1 eV of the edge, that vertical distance falls to about 0.02 eV.", "The remaining notes are on the crystal's structure and ground state.", "Its volume ends 6% smaller than in the measured structure from which it began. The calculation leaves out thermal and zero-point expansion."], "on_the_method": {"known_error": "We have no test on crystals of molecules or on bands as narrow as its electrons' and holes', whose masses depend strongly on the functional, and whose real carriers often hop as small polarons."}}, "run_times": {"this_property": ["r²SCAN+rVV10 single point with band energies, 5 runs (64 atoms, 16 k-points): from 31 s (bands at 36 k-points) to 5.2 min (bands at 320 k-points) on 16 vCPUs, summing to 10 min.", "BoltzTraP2, band interpolation and Boltzmann transport (64 atoms, 4 bands, 306 irreducible k-points): 3 s on 4 vCPUs (AMD EPYC).", "Together these used 2.7 vCPU-hours."]}}